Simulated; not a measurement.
{"formula": "C4H4O6Pb", "space_group": "P2_12_12_1", "property": "band gap", "method": {"name": "HSE06, without phonons or spin–orbit coupling, but for the values that name the coupling", "program": "dft", "known_error": "In our tests on 56 compounds of Tl, Pb or Bi, HSE06 without spin–orbit coupling missed the measured gap by 0.5 eV on average, and was usually too wide."}, "notes": ["The change that spin–orbit coupling makes to the gap is from HSE06 made self-consistent with it.", "HSE06's band edges weren't searched for again with the coupling, so its gap with that may really be narrower.", "In our tests on 16 gaps under 4 eV, HSE06 with the coupling was 0.2 eV narrower than measured on average, and it can be 1 eV narrower in an ionic crystal.", "Coordinates of k are in the reciprocal axes of the conventional cell."], "caution": "The crystal's structure or ground state is in some doubt; see the notes after the results.", "values": {"band_gap_eV": 5.31, "gap_type": "indirect", "valence_top_at": "zone-boundary point k = (0.5, 0, 0)", "conduction_bottom_at": "Γ", "least_direct_gap_eV": 5.43, "least_direct_gap_at": "Γ", "band_gap_with_spin_orbit_eV": 4.91, "least_direct_gap_with_spin_orbit_eV": 5.03}, "structure": {"cell": {"a": 8.028, "b": 8.181, "c": 8.707}, "sites": [["Pb", "4a", 0.0929, 0.202, 0.2542], ["H", "4a", 0.0306, 0.6012, 0.7171], ["H", "4a", 0.0112, 0.8422, 0.8416], ["H", "4a", 0.1216, 0.8701, 0.464], ["H", "4a", 0.1261, 0.6145, 0.9765], ["C", "4a", 0.0388, 0.0279, 0.6992], ["C", "4a", 0.0707, 0.4975, 0.9428], ["C", "4a", 0.1856, 0.1294, 0.6383], ["C", "4a", 0.2193, 0.3858, 0.9151], ["O", "4a", 0.0277, 0.9439, 0.4318], ["O", "4a", 0.0976, 0.8832, 0.7679], ["O", "4a", 0.1476, 0.2628, 0.5745], ["O", "4a", 0.1695, 0.9266, 0.1472], ["O", "4a", 0.1704, 0.561, 0.3262], ["O", "4a", 0.2236, 0.2507, 0.9859]], "relaxed_in": "r²SCAN+rVV10", "starting_structure": "a measured one from the Crystallography Open Database"}, "ground_state": {"method": "r²SCAN+rVV10", "program": "dft", "energy_above_hull_meV_per_atom": 133, "band_gap_eV": 4.3, "band_gap_with_spin_orbit_eV": 3.97, "magnetic_order": "none"}, "notes_on_the_results": {"notes": ["The remaining notes are on the crystal's structure and ground state.", "The ground state's band edges weren't searched for again with spin–orbit coupling, so its gap with that may be too wide."]}, "run_times": {"this_property": ["HSE06 single point with band energies (60 atoms, 3×3×3 k-mesh, bands at 7 k-points): 52 s on 32 vCPUs (AMD EPYC).", "HSE06 single point (60 atoms, 8 k-points): 27 s on 16 vCPUs (AMD EPYC).", "HSE06+SOC single point (60 atoms, 8 k-points): 98 s on 32 vCPUs (AMD EPYC).", "Together these used 87 vCPU-minutes."]}}